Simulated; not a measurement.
{"material": "amorphous Sc₀.₇Si₀.₃O₁.₆₅ on Si", "family": "amorphous insulators on silicon, germanium and other cubic channels", "design": {"channel": "Si", "host": "Sc", "guest": "Si", "share": 0.3, "nitrogen": 0}, "what": "one periodic stack of amorphous Sc₀.₇Si₀.₃O₁.₆₅ and Si(001), with two interfaces", "formula": "Sc32O92Si102", "method": "A stack is periodic, with two abrupt interfaces on Si(001), and has no native oxide, interlayer, hydrogen or fixed charge. The insulator has just enough extra anions to take the electrons of the faces' cut bonds. The insulator was melted and quenched between the faces by the learned potential PET-MAD, with every mass set to 25 u, under restraints that keep the channel whole, its back bonds free of anions, the anions apart and the film unpolarised. Then r²SCAN relaxed it for up to about eight steps at one k-point, with the channel's inner planes held, and lined up the two sides by the potentials at their atoms. The insulator's edges are medians over 6 cells of the glass alone, which PET-MAD quenched and r²SCAN relaxed. They are from PBE0 with 1/ε∞ of exact exchange, in one snapshot of PET-MAD's zero-point and 300 K vibrations. The channel's edges are HSE06's at r²SCAN's lattice, with the valence edge raised as spin–orbit coupling raises r²SCAN's. The code is our DFT code, but for the channel's lattice and spin–orbit shift and the glass's ε∞, which are VASP's.", "check_against_measurements": {"summary": "This method failed its check, against internal photoemission from one group on 12 channels and photoemission from seven groups on silicon. Between channels, a change in the insulator's conduction edge over the channel's valence edge was 0.68 eV off (root mean square), where 0.5 was allowed and predicting no change gives 0.70. A change of insulator was 0.69 eV off for electrons, against 0.64, and 0.87 for holes, against 0.92. Without silica, both were about twice as far off as predicting no change. Against internal photoemission, the conduction edges of insulators other than silica lay 0.5 eV too low on silicon, on average, and 0.5 eV too high on germanium. Barriers for holes were 0.7 eV too high on average, and Al₂O₃'s and HfO₂'s on silicon 0.9 to 2.3 eV too high. Nine of the alloy channels weren't compared, SiGe among them. The channel's gap, which the barrier for electrons subtracts, is unchecked, as are the density, the permittivity and the bonds.", "properties": {}}, "caveats": ["The potential feels no long-range field, and it sets where the ions near the interface end up, and so the interface's dipole. Melting eight pairs again in r²SCAN moved their mean barriers by up to 0.7 eV, and the standard errors leave that out.", "A stack has a gap if r²SCAN gives it over 0.3 eV at its one k-point. The others are averaged in, and the mean is unsound if they are the majority.", "By our own rule, a cell is partly crystallised if its cations' strongest Bragg peak is over half a perfect crystal's. Glassy ones have 0.15 to 0.4 of it, and some lie between.", "The hybrid's gaps of these glasses can miss those of real films by about 2 eV either way. Silica's is 9.9 eV against a measured 8.9 (Afanas'ev and Stesmans, 2000)."], "against_photoemission": "This very pair wasn't compared. In the check's Sc₂O₃ on Si, the insulator's conduction edge over the channel's valence edge is 0.33 eV below one group's measured value, and the barrier for holes is 0.51 eV above what follows from that group's gap of the insulator. This design may miss by another amount.", "this_stack": {"electron_barrier_ev": 2.007, "hole_barrier_ev": 3.716, "r2scan_gap_at_one_k_point_ev": 1.269}, "mean_of_all_stacks": {"electron_barrier_ev": 2.138, "hole_barrier_ev": 3.585, "percent_with_a_gap": 100.0}, "partly_crystallised": false, "strongest_bragg_peak_of_the_cations": 0.251, "mean_atom_of_the_channel_faces": {"bonds_to_insulator_anions": 2.0, "bonds_to_insulator_cations": 0.0, "bonds_along_the_face": 0.0, "share_with_under_four_bonds": 0.0}, "largest_force_left_ev_angstrom": 0.091, "quench_ps": 13.8, "structure_from_learned_potential": {"lattice_angstrom": [[10.88, 0.0, 0.0], [0.0, 10.88, 0.0], [0.0, 0.0, 31.078]], "sites_fractional": [["Si", 0.9733, 0.991, 0.4371], ["Si", 0.2816, 0.2683, 0.4351], ["Si", 0.9689, 0.4736, 0.4423], ["Si", 0.2672, 0.7653, 0.4367], ["Si", 0.4806, 0.9691, 0.4438], ["Si", 0.7625, 0.2632, 0.4374], ["Si", 0.4763, 0.4822, 0.4408], ["Si", 0.7782, 0.7741, 0.4394], ["Si", 0.1239, 0.3749, 0.3979], ["Si", 0.3891, 0.1225, 0.3955], ["Si", 0.1246, 0.8809, 0.3961], ["Si", 0.3748, 0.6235, 0.3941], ["Si", 0.6227, 0.3785, 0.3962], ["Si", 0.8687, 0.1264, 0.392], ["Si", 0.6277, 0.8738, 0.397], ["Si", 0.8793, 0.626, 0.3962], ["Si", 0.002, 0.2503, 0.351], ["Si", 0.252, 0.0036, 0.3516], ["Si", 0.0035, 0.7507, 0.3514], ["Si", 0.2465, 0.4994, 0.3513], ["Si", 0.5052, 0.2511, 0.3505], ["Si", 0.7448, 0.9991, 0.3501], ["Si", 0.503, 0.7491, 0.3514], ["Si", 0.7494, 0.5036, 0.3518], ["Si", 0.125, 0.125, 0.3063], ["Si", 0.375, 0.375, 0.3063], ["Si", 0.125, 0.625, 0.3063], ["Si", 0.375, 0.875, 0.3063], ["Si", 0.625, 0.125, 0.3063], ["Si", 0.875, 0.375, 0.3063], ["Si", 0.625, 0.625, 0.3063], ["Si", 0.875, 0.875, 0.3063], ["Si", 0.0, 0.0, 0.2626], ["Si", 0.25, 0.25, 0.2626], ["Si", 0.0, 0.5, 0.2626], ["Si", 0.25, 0.75, 0.2626], ["Si", 0.5, 0.0, 0.2626], ["Si", 0.75, 0.25, 0.2626], ["Si", 0.5, 0.5, 0.2626], ["Si", 0.75, 0.75, 0.2626], ["Si", 0.125, 0.375, 0.2188], ["Si", 0.375, 0.125, 0.2188], ["Si", 0.125, 0.875, 0.2188], ["Si", 0.375, 0.625, 0.2188], ["Si", 0.625, 0.375, 0.2188], ["Si", 0.875, 0.125, 0.2188], ["Si", 0.625, 0.875, 0.2188], ["Si", 0.875, 0.625, 0.2188], ["Si", 0.0, 0.25, 0.175], ["Si", 0.25, 0.0, 0.175], ["Si", 0.0, 0.75, 0.175], ["Si", 0.25, 0.5, 0.175], ["Si", 0.5, 0.25, 0.175], ["Si", 0.75, 0.0, 0.175], ["Si", 0.5, 0.75, 0.175], ["Si", 0.75, 0.5, 0.175], ["Si", 0.125, 0.125, 0.1313], ["Si", 0.375, 0.375, 0.1313], ["Si", 0.125, 0.625, 0.1313], ["Si", 0.375, 0.875, 0.1313], ["Si", 0.625, 0.125, 0.1313], ["Si", 0.875, 0.375, 0.1313], ["Si", 0.625, 0.625, 0.1313], ["Si", 0.875, 0.875, 0.1313], ["Si", 0.9988, 0.0003, 0.0854], ["Si", 0.2567, 0.2468, 0.0885], ["Si", 0.9968, 0.5028, 0.0873], ["Si", 0.2469, 0.7533, 0.0863], ["Si", 0.501, 0.0013, 0.0852], ["Si", 0.7498, 0.25, 0.0844], ["Si", 0.5049, 0.4946, 0.0881], ["Si", 0.7492, 0.7499, 0.0881], ["Si", 0.1298, 0.3755, 0.0489], ["Si", 0.3831, 0.1334, 0.0399], ["Si", 0.1189, 0.8711, 0.039], ["Si", 0.3815, 0.6253, 0.0482], ["Si", 0.624, 0.3742, 0.0389], ["Si", 0.8789, 0.1299, 0.0393], ["Si", 0.6304, 0.875, 0.0429], ["Si", 0.8665, 0.6234, 0.0426], ["Si", 0.0263, 0.2515, 0.0001], ["Si", 0.225, 0.0327, 0.0032], ["Si", 0.9656, 0.7596, 0.9953], ["Si", 0.2722, 0.4832, 0.0075], ["Si", 0.4804, 0.2833, 0.9892], ["Si", 0.7737, 0.9796, 0.9981], ["Si", 0.5174, 0.729, 0.003], ["Si", 0.7232, 0.5218, 0.995], ["O", 0.8185, 0.1013, 0.576], ["Si", 0.2432, 0.9038, 0.5614], ["O", 0.1466, 0.0272, 0.7856], ["O", 0.1718, 0.5364, 0.7498], ["Si", 0.4622, 0.624, 0.8641], ["O", 0.703, 0.7655, 0.8198], ["O", 0.9571, 0.5073, 0.7923], ["O", 0.2496, 0.2094, 0.867], ["Sc", 0.8739, 0.49, 0.5476], ["O", 0.5422, 0.2891, 0.8476], ["O", 0.3864, 0.9928, 0.6731], ["Si", 0.8902, 0.4515, 0.8352], ["O", 0.5792, 0.5496, 0.6551], ["O", 0.7091, 0.0313, 0.9542], ["O", 0.7618, 0.3387, 0.5631], ["Sc", 0.2838, 0.9335, 0.8135], ["O", 0.1205, 0.5503, 0.8894], ["Sc", 0.5806, 0.4549, 0.8057], ["O", 0.5301, 0.3367, 0.7583], ["O", 0.0027, 0.1294, 0.9006], ["O", 0.4368, 0.7849, 0.9652], ["O", 0.9163, 0.8168, 0.8649], ["O", 0.3904, 0.8884, 0.5531], ["O", 0.7068, 0.5635, 0.565], ["O", 0.3654, 0.3805, 0.9869], ["Sc", 0.4907, 0.8822, 0.7113], ["O", 0.9693, 0.336, 0.8567], ["O", 0.5256, 1.0, 0.4934], ["O", 0.5982, 0.5602, 0.8716], ["Sc", 0.6145, 0.6786, 0.5312], ["O", 0.5679, 0.0772, 0.721], ["Sc", 0.4342, 0.1637, 0.8741], ["O", 0.1902, 0.988, 0.5232], ["O", 0.2747, 0.9953, 0.9557], ["O", 0.8965, 0.854, 0.7687], ["O", 0.2371, 0.1809, 0.4745], ["O", 0.8335, 0.6275, 0.704], ["Si", 0.5203, 0.9583, 0.5447], ["O", 0.1409, 0.9757, 0.68], ["O", 0.1926, 0.7677, 0.819], ["O", 0.9772, 0.6754, 0.9521], ["O", 0.2527, 0.9714, 0.874], ["O", 0.0335, 0.6172, 0.6576], ["O", 0.8791, 0.879, 0.9839], ["O", 0.118, 0.2161, 0.5427], ["O", 0.2134, 0.7483, 0.9139], ["O", 0.5138, 0.5374, 0.4884], ["O", 0.3135, 0.5151, 0.6427], ["O", 0.7692, 0.4763, 0.9471], ["Sc", 0.869, 0.2567, 0.6139], ["Sc", 0.1732, 0.1006, 0.9123], ["O", 0.3842, 0.6142, 0.7181], ["O", 0.6144, 0.6229, 0.9862], ["Sc", 0.6922, 0.1812, 0.542], ["O", 0.9319, 0.0066, 0.7049], ["O", 0.7759, 0.2364, 0.8944], ["Sc", 0.5631, 0.1636, 0.7798], ["O", 0.4227, 0.843, 0.7737], ["Si", 0.2345, 0.6009, 0.9185], ["Sc", 0.1207, 0.6273, 0.5264], ["Si", 0.6474, 0.9571, 0.9139], ["O", 0.3729, 0.8657, 0.451], ["O", 0.2743, 0.7783, 0.6503], ["Sc", 0.7632, 0.9419, 0.6036], ["Si", 0.0567, 0.4453, 0.757], ["Sc", 0.5076, 0.4767, 0.7124], ["Sc", 0.3633, 0.8696, 0.9168], ["O", 0.4201, 0.572, 0.8168], ["O", 0.2097, 0.4586, 0.5439], ["O", 0.7186, 0.7112, 0.4809], ["O", 0.9941, 0.5194, 0.4916], ["Sc", 0.5575, 0.1395, 0.6582], ["Sc", 0.6918, 0.7037, 0.6656], ["Si", 0.1378, 0.1159, 0.5054], ["Sc", 0.1075, 0.1881, 0.8175], ["O", 0.5308, 0.7893, 0.6561], ["O", 0.9647, 0.9336, 0.6222], ["Sc", 0.3027, 0.6728, 0.7751], ["O", 0.6303, 0.5623, 0.7551], ["O", 0.8643, 0.3679, 0.452], ["Sc", 0.0762, 0.7298, 0.8673], ["Sc", 0.9905, 0.7484, 0.6112], ["O", 0.4498, 0.0597, 0.8177], ["Sc", 0.6503, 0.3618, 0.898], ["O", 0.0971, 0.3128, 0.7745], ["O", 0.6997, 0.9837, 0.8657], ["O", 0.9989, 0.1683, 0.6451], ["O", 0.6831, 0.2601, 0.6392], ["O", 0.128, 0.1437, 0.9832], ["O", 0.0031, 0.3809, 0.5825], ["Sc", 0.5667, 0.8965, 0.8215], ["Si", 0.0068, 0.0292, 0.6597], ["O", 0.4632, 0.3894, 0.5879], ["Si", 0.2652, 0.9302, 0.6532], ["O", 0.7516, 0.4093, 0.8269], ["O", 0.5036, 0.0035, 0.9075], ["O", 0.9827, 0.4354, 0.7112], ["Sc", 0.6555, 0.4297, 0.6116], ["O", 0.63, 0.8603, 0.5558], ["O", 0.7056, 0.1996, 0.4793], ["O", 0.3711, 0.5686, 0.9013], ["O", 0.372, 0.3766, 0.4575], ["O", 0.9665, 0.6419, 0.5617], ["O", 0.6728, 0.8153, 0.7231], ["Si", 0.9196, 0.5306, 0.6772], ["Sc", 0.426, 0.6657, 0.629], ["Si", 0.9024, 0.2016, 0.8724], ["O", 0.017, 0.0777, 0.4779], ["O", 0.8053, 0.7639, 0.6218], ["O", 0.2352, 0.9825, 0.6056], ["O", 0.6958, 0.0042, 0.6577], ["O", 0.8865, 0.5608, 0.8716], ["O", 0.2401, 0.3078, 0.6083], ["Sc", 0.7591, 0.7094, 0.8791], ["O", 0.4576, 0.7752, 0.863], ["Sc", 0.7527, 0.9835, 0.7228], ["O", 0.1638, 0.7781, 0.5664], ["Si", 0.3609, 0.3771, 0.6285], ["O", 0.8794, 0.8814, 0.4535], ["Sc", 0.8427, 0.9452, 0.8241], ["Si", 0.1417, 0.3411, 0.5703], ["Sc", 0.0624, 0.9068, 0.7435], ["O", 0.838, 0.4602, 0.6411], ["O", 0.9949, 0.3428, 0.961], ["O", 0.5234, 0.2691, 0.9385], ["Sc", 0.3985, 0.4852, 0.537], ["Sc", 0.9674, 0.5003, 0.9308], ["O", 0.2102, 0.6948, 0.4776], ["O", 0.671, 0.8116, 0.9206], ["O", 0.4369, 0.3115, 0.6669], ["O", 0.5527, 0.0802, 0.5731], ["Sc", 0.2068, 0.6309, 0.6904], ["O", 0.447, 0.6364, 0.5652], ["O", 0.2053, 0.5467, 0.9659], ["O", 0.6933, 0.0165, 0.7852], ["O", 0.1794, 0.7718, 0.7313], ["Sc", 0.7641, 0.6961, 0.7615], ["O", 0.9173, 0.1242, 0.8267]]}, "structure_after_r2scan": {"lattice_angstrom": [[10.88, 0.0, 0.0], [0.0, 10.88, 0.0], [0.0, 0.0, 31.078]], "sites_fractional": [["Si", 0.9755, 0.9877, 0.4357], ["Si", 0.2833, 0.27, 0.436], ["Si", 0.9686, 0.4761, 0.4401], ["Si", 0.2707, 0.766, 0.4355], ["Si", 0.4798, 0.9729, 0.4421], ["Si", 0.7639, 0.2656, 0.4369], ["Si", 0.4788, 0.4842, 0.4384], ["Si", 0.781, 0.7721, 0.4396], ["Si", 0.1247, 0.3747, 0.3984], ["Si", 0.3881, 0.1252, 0.395], ["Si", 0.1258, 0.879, 0.3955], ["Si", 0.3761, 0.6243, 0.3929], ["Si", 0.6244, 0.3783, 0.3953], ["Si", 0.87, 0.1264, 0.3923], ["Si", 0.6291, 0.8745, 0.3978], ["Si", 0.8786, 0.6265, 0.3949], ["Si", 0.0027, 0.2504, 0.351], ["Si", 0.2521, 0.0038, 0.3513], ["Si", 0.0038, 0.7508, 0.3506], ["Si", 0.2467, 0.4988, 0.351], ["Si", 0.5052, 0.2515, 0.3498], ["Si", 0.7456, 0.9993, 0.3501], ["Si", 0.5049, 0.7509, 0.351], ["Si", 0.7497, 0.5037, 0.3508], ["Si", 0.125, 0.125, 0.3063], ["Si", 0.375, 0.375, 0.3063], ["Si", 0.125, 0.625, 0.3063], ["Si", 0.375, 0.875, 0.3063], ["Si", 0.625, 0.125, 0.3063], ["Si", 0.875, 0.375, 0.3063], ["Si", 0.625, 0.625, 0.3063], ["Si", 0.875, 0.875, 0.3063], ["Si", 0.0, 0.0, 0.2626], ["Si", 0.25, 0.25, 0.2626], ["Si", 0.0, 0.5, 0.2626], ["Si", 0.25, 0.75, 0.2626], ["Si", 0.5, 0.0, 0.2626], ["Si", 0.75, 0.25, 0.2626], ["Si", 0.5, 0.5, 0.2626], ["Si", 0.75, 0.75, 0.2626], ["Si", 0.125, 0.375, 0.2188], ["Si", 0.375, 0.125, 0.2188], ["Si", 0.125, 0.875, 0.2188], ["Si", 0.375, 0.625, 0.2188], ["Si", 0.625, 0.375, 0.2188], ["Si", 0.875, 0.125, 0.2188], ["Si", 0.625, 0.875, 0.2188], ["Si", 0.875, 0.625, 0.2188], ["Si", 0.0, 0.25, 0.175], ["Si", 0.25, 0.0, 0.175], ["Si", 0.0, 0.75, 0.175], ["Si", 0.25, 0.5, 0.175], ["Si", 0.5, 0.25, 0.175], ["Si", 0.75, 0.0, 0.175], ["Si", 0.5, 0.75, 0.175], ["Si", 0.75, 0.5, 0.175], ["Si", 0.125, 0.125, 0.1313], ["Si", 0.375, 0.375, 0.1313], ["Si", 0.125, 0.625, 0.1313], ["Si", 0.375, 0.875, 0.1313], ["Si", 0.625, 0.125, 0.1313], ["Si", 0.875, 0.375, 0.1313], ["Si", 0.625, 0.625, 0.1313], ["Si", 0.875, 0.875, 0.1313], ["Si", 0.9969, 0.001, 0.0845], ["Si", 0.2555, 0.2465, 0.0888], ["Si", 0.9965, 0.5024, 0.0875], ["Si", 0.2448, 0.7544, 0.086], ["Si", 0.4998, 0.0013, 0.0859], ["Si", 0.7493, 0.2498, 0.0849], ["Si", 0.5009, 0.4972, 0.0881], ["Si", 0.7499, 0.7495, 0.0884], ["Si", 0.125, 0.3712, 0.049], ["Si", 0.3801, 0.1309, 0.0401], ["Si", 0.1168, 0.8719, 0.0375], ["Si", 0.3738, 0.6241, 0.0469], ["Si", 0.6219, 0.3744, 0.0408], ["Si", 0.8728, 0.1295, 0.0381], ["Si", 0.6282, 0.8745, 0.0443], ["Si", 0.8666, 0.6223, 0.0426], ["Si", 0.0206, 0.2505, 0.9991], ["Si", 0.2228, 0.0342, 0.0017], ["Si", 0.9602, 0.7612, 0.9952], ["Si", 0.266, 0.4764, 0.0076], ["Si", 0.4784, 0.2812, 0.9931], ["Si", 0.765, 0.9777, 0.9975], ["Si", 0.5166, 0.7291, 0.0051], ["Si", 0.7188, 0.5222, 0.9972], ["O", 0.8152, 0.1057, 0.5721], ["Si", 0.2447, 0.9085, 0.5639], ["O", 0.1263, 0.0117, 0.7846], ["O", 0.1781, 0.5179, 0.7492], ["Si", 0.4515, 0.6166, 0.8652], ["O", 0.6904, 0.7634, 0.8187], ["O", 0.9666, 0.4999, 0.7934], ["O", 0.2369, 0.1759, 0.8634], ["Sc", 0.8658, 0.5002, 0.5417], ["O", 0.5286, 0.2995, 0.8517], ["O", 0.3642, 0.9515, 0.6892], ["Si", 0.8833, 0.4415, 0.8322], ["O", 0.5718, 0.5416, 0.6544], ["O", 0.6965, 0.0241, 0.9531], ["O", 0.7618, 0.3478, 0.5581], ["Sc", 0.263, 0.9266, 0.8153], ["O", 0.1083, 0.5618, 0.8886], ["Sc", 0.5701, 0.4465, 0.8066], ["O", 0.5092, 0.3371, 0.7581], ["O", 0.9823, 0.1233, 0.9], ["O", 0.4442, 0.7956, 0.967], ["O", 0.9057, 0.8075, 0.8626], ["O", 0.3879, 0.89, 0.5501], ["O", 0.6997, 0.5703, 0.5645], ["O", 0.3643, 0.3784, 0.9878], ["Sc", 0.4544, 0.8075, 0.7135], ["O", 0.9589, 0.3193, 0.851], ["O", 0.5224, 0.0088, 0.4918], ["O", 0.5898, 0.5559, 0.8719], ["Sc", 0.6072, 0.6809, 0.5283], ["O", 0.5921, 0.1182, 0.7121], ["Sc", 0.4281, 0.1625, 0.8718], ["O", 0.187, 0.0041, 0.5303], ["O", 0.2736, 0.0011, 0.9534], ["O", 0.8791, 0.8399, 0.7661], ["O", 0.2447, 0.1827, 0.4765], ["O", 0.8167, 0.6234, 0.7017], ["Si", 0.5162, 0.9624, 0.5424], ["O", 0.1221, 0.9621, 0.6788], ["O", 0.1818, 0.7573, 0.8203], ["O", 0.9725, 0.6818, 0.9506], ["O", 0.1908, 0.9322, 0.876], ["O", 0.0217, 0.6156, 0.657], ["O", 0.871, 0.8784, 0.9832], ["O", 0.0993, 0.2305, 0.5373], ["O", 0.218, 0.7388, 0.923], ["O", 0.518, 0.5415, 0.4858], ["O", 0.314, 0.4972, 0.6477], ["O", 0.7628, 0.4752, 0.9492], ["Sc", 0.8703, 0.261, 0.609], ["Sc", 0.1518, 0.0853, 0.9112], ["O", 0.3801, 0.6321, 0.7183], ["O", 0.6124, 0.6247, 0.9868], ["Sc", 0.6856, 0.1891, 0.541], ["O", 0.9106, 0.9949, 0.7014], ["O", 0.7613, 0.2397, 0.8907], ["Sc", 0.5437, 0.1556, 0.7707], ["O", 0.4029, 0.8285, 0.7789], ["Si", 0.2252, 0.5911, 0.9194], ["Sc", 0.1175, 0.636, 0.5242], ["Si", 0.639, 0.9535, 0.9112], ["O", 0.3738, 0.8684, 0.4507], ["O", 0.2567, 0.7605, 0.6503], ["Sc", 0.765, 0.9394, 0.5975], ["Si", 0.0553, 0.4353, 0.7565], ["Sc", 0.4979, 0.4797, 0.713], ["Sc", 0.3582, 0.8621, 0.9197], ["O", 0.4097, 0.5653, 0.8178], ["O", 0.2045, 0.4667, 0.5411], ["O", 0.7289, 0.7058, 0.4822], ["O", 0.9937, 0.5303, 0.4887], ["Sc", 0.5597, 0.1381, 0.648], ["Sc", 0.6813, 0.7043, 0.6602], ["Si", 0.1369, 0.1214, 0.5051], ["Sc", 0.0875, 0.1753, 0.8147], ["O", 0.5142, 0.774, 0.6498], ["O", 0.9591, 0.9348, 0.6178], ["Sc", 0.2835, 0.6615, 0.7792], ["O", 0.6097, 0.5621, 0.754], ["O", 0.8643, 0.3715, 0.4528], ["Sc", 0.0826, 0.7627, 0.8747], ["Sc", 0.9874, 0.7476, 0.61], ["O", 0.4326, 0.0566, 0.8163], ["Sc", 0.6396, 0.3643, 0.9037], ["O", 0.0892, 0.2976, 0.7707], ["O", 0.6905, 0.9868, 0.8634], ["O", 0.9859, 0.1653, 0.6451], ["O", 0.681, 0.2566, 0.6283], ["O", 0.1211, 0.1412, 0.9818], ["O", 0.9961, 0.3937, 0.5798], ["Sc", 0.5488, 0.8949, 0.821], ["Si", 0.9922, 0.0244, 0.658], ["O", 0.4534, 0.3951, 0.5844], ["Si", 0.2542, 0.9117, 0.6582], ["O", 0.7485, 0.4087, 0.8155], ["O", 0.4933, 0.9982, 0.9031], ["O", 0.9789, 0.4388, 0.7111], ["Sc", 0.6534, 0.4324, 0.6085], ["O", 0.6267, 0.864, 0.5521], ["O", 0.7024, 0.2046, 0.4786], ["O", 0.3613, 0.5554, 0.9018], ["O", 0.3737, 0.3807, 0.4581], ["O", 0.9628, 0.6463, 0.5599], ["O", 0.6486, 0.8059, 0.7189], ["Si", 0.9087, 0.5282, 0.6767], ["Sc", 0.4124, 0.6499, 0.6244], ["Si", 0.885, 0.1924, 0.8696], ["O", 0.024, 0.0738, 0.4759], ["O", 0.8026, 0.7623, 0.6189], ["O", 0.2534, 0.9744, 0.6109], ["O", 0.685, 0.9895, 0.6504], ["O", 0.8664, 0.5368, 0.8724], ["O", 0.2289, 0.309, 0.6031], ["Sc", 0.7518, 0.6983, 0.877], ["O", 0.4431, 0.7671, 0.8657], ["Sc", 0.7242, 0.9822, 0.7155], ["O", 0.1621, 0.7843, 0.5662], ["Si", 0.3541, 0.3652, 0.6246], ["O", 0.882, 0.8801, 0.454], ["Sc", 0.8247, 0.93, 0.8213], ["Si", 0.1321, 0.3511, 0.5658], ["Sc", 0.0419, 0.8948, 0.7412], ["O", 0.8304, 0.4526, 0.6412], ["O", 0.9883, 0.341, 0.9596], ["O", 0.5251, 0.2657, 0.9428], ["Sc", 0.3926, 0.4844, 0.531], ["Sc", 0.9602, 0.5025, 0.9308], ["O", 0.2195, 0.694, 0.4773], ["O", 0.6637, 0.8077, 0.9159], ["O", 0.4277, 0.2792, 0.6575], ["O", 0.5451, 0.0827, 0.5722], ["Sc", 0.1924, 0.6197, 0.6909], ["O", 0.4364, 0.6351, 0.5608], ["O", 0.1921, 0.526, 0.9647], ["O", 0.6618, 0.0007, 0.7802], ["O", 0.1593, 0.7572, 0.7319], ["Sc", 0.7459, 0.6951, 0.7588], ["O", 0.8996, 0.1089, 0.825]]}, "definitions": "The barrier for holes is the channel's valence edge less the insulator's, and that for electrons is the insulator's conduction edge less the channel's. By our own rule, the glass's valence edge passes over one filled level for every 20 anions, which in oxides usually puts it 0.2 to 0.7 eV under the highest, and with nitrogen can put it further. Its conduction edge passes over up to as many empty levels that are spread over fewer than ten atoms.", "run_times": ["r²SCAN and HSE06 on the channel's crystal in our DFT code (8 atoms): 26 s on 16 vCPUs (Intel Xeon).", "melt, quench and vibrations of the glass with PET-MAD, 6 runs (106 atoms): 912 to 1,011 s each on 4 vCPUs (Intel Xeon).", "r²SCAN relaxation of the glass in our DFT code, 6 runs (106 atoms): 208 to 504 s each on 16 vCPUs (AMD EPYC, Intel Xeon).", "levels of the glass in our DFT code, once with HSE06 and twice with dielectric-dependent PBE0, 6 runs (106 atoms): 251 to 939 s each on 16 vCPUs (AMD EPYC, Intel Xeon).", "melt and quench of the insulator on the channel with PET-MAD, 10 runs (226 atoms): 924 to 1,342 s each on 16 vCPUs (AMD EPYC).", "r²SCAN relaxation of the stack in our DFT code, 10 runs (226 atoms): 119 to 184 s each on 16 vCPUs (AMD EPYC, Intel Xeon)."]}